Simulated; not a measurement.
{"material": "amorphous SiO₂/largely crystalline HfO₂ with an oxide layer of 75% Rb and 25% U", "family": "dipole layers between amorphous silica and largely crystalline hafnia", "design": {"dopant": "Rb", "codopant": "U", "share": 25}, "added_cations_1e14_per_cm2": {"Rb": 5.44, "U": 1.81}, "method": "Learned potentials made this structure. NEP89 quenched the two films, and PET-MAD relaxed them, and then, with every mass set to 25 u, melted the middle of the stack at 5000 K, held it at 3200 K for 4.5 ps, cooled it to 1400 K in 9 ps and then to 100 K, and relaxed it. r²SCAN at 500 eV (PAW, Γ point, dipole correction) then relaxed it for up to 12 steps, towards 0.12 eV/Å. Atoms tagged 0 stayed where the potentials put them, and those tagged 2 moved as one body. The undoped stacks' and crystalline oxides' values were calculated beforehand in the DFT code, with the same PAW files. A threshold shift is the vacuum step of a blank, which is the same stack with a layer of HfO₂, less this stack's.", "check_against_measurements": "This method missed its check: for six elements, differences between mean shifts were 0.32 V off, where 0.25 was allowed and predicting no change gives 0.44. That supports a large change's direction, and not its size. The other quantities are unchecked. No measured shift was compared for Rb. No measured shift was compared for U.", "limits": "There is no silicon channel, gate metal or fixed charge, and the layer was put at the interface by hand. The potentials have no explicit long-range electrostatics. PET-MAD's energies favour large dipoles more than r²SCAN's do, so it probably exaggerates differences between layers. The slab's free faces can set its gap. The melt's height is fixed by an assumed volume for each oxide, which the added thickness mostly repeats.", "note": "This is one small glass. Its step scatters from glass to glass by 0.6 to 1.2 V, depending on the layer, so only the mean of many is a prediction. A state's shares are as the DFT code divides it among the atoms, and another division would give other shares.", "zero_of_the_shifts": "The blank only adds HfO₂ to HfO₂, which should shift nothing, yet its vacuum step lies 0.26 ± 0.05 V from that of the stack with no layer, for an unknown cause. So the zero of these shifts is unsure by about that much, and those from the blank were mostly more negative than the measured ones.", "threshold_shift_of_all_cells_V": {"mean": -1.321, "standard_error": 0.109, "cells": 113, "mean_from_the_stack_with_no_layer": -1.048}, "r2SCAN": {"vacuum_step_hafnia_less_silica_eV": -0.011, "slab_gap_eV": 1.745, "highest_filled_state_shares": {"Si": 0.05, "O": 0.94, "Hf": 0.0, "Rb": 0.01, "U": 0.0}, "lowest_empty_state_shares": {"Si": 0.0, "O": 0.08, "Hf": 0.0, "Rb": 0.0, "U": 0.91}, "threshold_shift_V": -1.605, "largest_force_left_eV_per_angstrom": 0.112, "dopants": {"Rb": {"effective_coordination_number": 5.19, "oxygen_bond_angstrom": 2.937, "share_of_its_oxygens_on_Si": 0.64, "share_of_its_oxygens_on_Hf": 0.29}, "U": {"effective_coordination_number": 3.72, "oxygen_bond_angstrom": 1.954, "share_of_its_oxygens_on_Si": 0.0, "share_of_its_oxygens_on_Hf": 0.56}}, "Si_O_Si_bridges": 45, "oxygens_on_one_Si": 6, "O_O_bonds": 0}, "structure_from_the_learned_potentials": {"cell_angstrom": [10.5, 10.5, 30.0], "elements": "Si O Si O O O O O O Si O O O O Si Si O Si O Si O O O O Si O Si Si O O Si O O Si Si Si O O O Si O Si O O O Si Si Si Si O O O O O O O O O O O Si Si O O Si O O Si O O O O Hf O O O O O O O O O O O Hf Hf Hf O Hf O O O O O Hf Hf O O Hf O Hf O O O Hf O O O O Hf Hf O O Hf O O O O Hf Hf O O Hf Hf O O Hf O O Hf O O O Hf Hf O O O Hf O Hf O Hf O Rb Rb O O O O O U O Rb Rb U Rb O Rb O O", "tags": "11101010110010101110000110000110000010011010110111100110111000100001110011112122211211121222111221212222121122212221211121121112211112211221222211111111111111111", "positions_angstrom": [[4.652, 9.918, 11.605], [7.038, 9.005, 17.319], [2.159, 9.059, 12.935], [9.895, 1.526, 6.287], [2.546, 2.504, 13.15], [2.95, 8.216, 5.565], [3.935, 0.823, 11.496], [3.954, 6.67, 8.99], [8.505, 6.219, 11.793], [6.06, 3.527, 11.383], [7.539, 0.433, 5.519], [5.524, 9.154, 5.49], [1.955, 8.772, 14.481], [8.316, 4.594, 7.931], [7.3, 9.216, 11.467], [4.426, 3.384, 8.813], [8.579, 8.76, 19.674], [7.185, 4.6, 9.025], [10.118, 1.008, 10.308], [0.412, 2.685, 6.83], [1.203, 8.597, 7.476], [1.874, 0.763, 8.455], [1.94, 2.366, 6.414], [7.185, 6.132, 9.554], [8.722, 7.327, 12.971], [10.326, 4.081, 6.265], [7.068, 9.426, 5.96], [8.041, 10.284, 8.56], [0.317, 2.795, 8.459], [3.78, 8.941, 12.586], [8.683, 6.344, 15.094], [9.375, 7.399, 7.511], [2.1, 6.208, 7.059], [9.219, 7.242, 5.893], [4.06, 9.236, 6.22], [2.875, 1.327, 7.265], [8.458, 4.759, 15.225], [3.12, 4.274, 8.485], [8.546, 5.795, 5.568], [6.988, 6.275, 11.138], [6.171, 10.114, 12.214], [1.636, 7.568, 6.287], [8.629, 8.859, 12.392], [5.764, 4.244, 8.46], [7.384, 3.622, 10.324], [2.488, 1.459, 11.986], [8.265, 1.59, 6.396], [3.952, 8.314, 9.191], [1.369, 7.642, 10.43], [1.874, 2.183, 10.632], [7.683, 9.912, 10.087], [0.289, 7.352, 5.36], [3.415, 0.221, 6.221], [9.89, 6.763, 13.971], [4.894, 9.155, 10.187], [9.588, 9.929, 8.224], [6.539, 7.775, 11.454], [4.711, 3.216, 10.425], [6.235, 2.722, 12.683], [7.849, 1.303, 7.974], [10.303, 8.498, 8.274], [2.657, 5.803, 8.534], [1.634, 6.102, 9.829], [7.112, 9.356, 7.592], [8.732, 4.411, 6.387], [4.313, 8.902, 7.771], [8.168, 8.371, 5.359], [0.829, 1.554, 9.492], [1.45, 7.805, 12.038], [10.435, 8.038, 9.828], [4.19, 2.051, 7.91], [7.878, 3.098, 5.894], [2.358, 10.253, 20.303], [9.516, 0.944, 18.598], [0.607, 5.869, 21.017], [1.193, 8.513, 20.514], [0.725, 4.235, 24.64], [5.247, 3.361, 20.042], [4.227, 4.236, 24.64], [0.726, 9.485, 24.641], [9.478, 1.826, 22.631], [4.127, 0.609, 20.979], [9.791, 2.237, 16.385], [7.726, 9.484, 24.64], [8.422, 3.771, 16.946], [3.537, 4.203, 19.006], [5.24, 9.072, 18.413], [4.228, 9.484, 24.64], [2.581, 6.937, 20.415], [5.977, 9.801, 22.821], [5.975, 1.828, 22.631], [9.478, 9.801, 22.82], [5.755, 0.383, 18.887], [3.619, 8.613, 19.744], [8.03, 7.447, 18.252], [2.476, 8.334, 24.211], [4.223, 7.044, 24.578], [7.546, 7.062, 14.112], [9.478, 3.084, 24.213], [1.934, 0.904, 15.898], [4.227, 5.669, 23.11], [7.729, 4.235, 24.641], [7.729, 7.042, 24.581], [4.228, 1.794, 24.588], [9.623, 4.714, 19.838], [2.476, 4.553, 22.822], [1.576, 8.143, 17.402], [1.836, 0.513, 18.566], [9.478, 4.548, 22.818], [5.977, 3.084, 24.214], [9.478, 8.333, 24.212], [2.482, 3.179, 17.685], [0.727, 7.042, 24.585], [4.228, 0.422, 23.115], [2.471, 7.08, 22.627], [4.227, 5.716, 20.812], [0.728, 1.794, 24.586], [0.635, 0.485, 21.05], [6.196, 5.324, 19.794], [9.875, 7.752, 20.694], [2.479, 1.832, 22.632], [10.147, 4.181, 17.893], [9.427, 1.59, 20.527], [2.477, 3.086, 24.215], [8.28, 3.186, 20.102], [10.056, 9.878, 16.432], [0.728, 2.305, 17.94], [5.978, 4.552, 22.822], [5.978, 7.077, 22.629], [5.883, 1.531, 20.474], [4.031, 9.364, 16.909], [0.401, 2.972, 19.889], [7.928, 5.743, 20.904], [7.728, 0.419, 23.113], [0.726, 5.671, 23.111], [7.668, 0.68, 21.015], [4.967, 5.015, 18.102], [7.727, 1.792, 24.583], [0.728, 0.421, 23.114], [9.779, 6.637, 19.054], [7.729, 5.668, 23.111], [9.48, 7.077, 22.629], [5.977, 8.334, 24.211], [2.478, 9.805, 22.823], [4.742, 2.228, 15.028], [9.545, 1.125, 13.107], [1.671, 0.024, 12.407], [6.149, 7.262, 19.086], [2.487, 8.617, 9.814], [7.715, 5.185, 18.318], [5.92, 5.206, 11.701], [1.843, 9.708, 16.558], [7.243, 2.197, 17.097], [1.369, 5.738, 16.298], [5.65, 8.85, 14.786], [8.437, 0.451, 16.856], [10.1, 4.058, 10.905], [8.921, 7.043, 16.476], [3.135, 4.965, 12.267], [2.315, 5.75, 18.918], [7.693, 0.284, 15.146]]}, "structure_after_r2SCAN": {"cell_angstrom": [10.5, 10.5, 30.0], "elements": "Si O Si O O O O O O Si O O O O Si Si O Si O Si O O O O Si O Si Si O O Si O O Si Si Si O O O Si O Si O O O Si Si Si Si O O O O O O O O O O O Si Si O O Si O O Si O O O O Hf O O O O O O O O O O O Hf Hf Hf O Hf O O O O O Hf Hf O O Hf O Hf O O O Hf O O O O Hf Hf O O Hf O O O O Hf Hf O O Hf Hf O O Hf O O Hf O O O Hf Hf O O O Hf O Hf O Hf O Rb Rb O O O O O U O Rb Rb U Rb O Rb O O", "tags": "11101010110010101110000110000110000010011010110111100110111000100001110011112122211211121222111221212222121122212221211121121112211112211221222211111111111111111", "positions_angstrom": [[4.66, 9.893, 11.611], [7.033, 9.014, 17.44], [2.171, 9.056, 12.968], [9.895, 1.526, 6.287], [2.6, 2.478, 13.14], [2.95, 8.216, 5.565], [3.935, 0.79, 11.453], [3.954, 6.67, 8.99], [8.49, 6.177, 11.874], [6.057, 3.489, 11.381], [7.539, 0.433, 5.519], [5.524, 9.154, 5.49], [1.976, 8.808, 14.519], [8.316, 4.594, 7.931], [7.302, 9.184, 11.472], [4.426, 3.384, 8.813], [8.576, 8.745, 19.79], [7.19, 4.575, 9.037], [10.106, 1.013, 10.294], [0.412, 2.685, 6.83], [1.203, 8.597, 7.476], [1.874, 0.763, 8.455], [1.94, 2.366, 6.414], [7.219, 6.095, 9.593], [8.694, 7.302, 13.044], [10.326, 4.081, 6.265], [7.068, 9.426, 5.96], [8.041, 10.284, 8.56], [0.317, 2.795, 8.459], [3.79, 8.933, 12.605], [8.683, 6.369, 15.196], [9.375, 7.399, 7.511], [2.1, 6.208, 7.059], [9.219, 7.242, 5.893], [4.06, 9.236, 6.22], [2.875, 1.327, 7.265], [8.488, 4.781, 15.344], [3.12, 4.274, 8.485], [8.546, 5.795, 5.568], [6.997, 6.238, 11.174], [6.175, 10.082, 12.219], [1.636, 7.568, 6.287], [8.616, 8.818, 12.418], [5.764, 4.244, 8.46], [7.378, 3.579, 10.321], [2.507, 1.434, 11.977], [8.265, 1.59, 6.396], [3.956, 8.308, 9.192], [1.376, 7.648, 10.442], [1.871, 2.17, 10.638], [7.68, 9.882, 10.084], [0.289, 7.352, 5.36], [3.415, 0.221, 6.221], [9.876, 6.785, 14.049], [4.906, 9.123, 10.194], [9.588, 9.929, 8.224], [6.542, 7.74, 11.461], [4.708, 3.198, 10.418], [6.213, 2.679, 12.679], [7.849, 1.303, 7.974], [10.303, 8.498, 8.274], [2.657, 5.803, 8.534], [1.643, 6.109, 9.833], [7.112, 9.356, 7.592], [8.732, 4.411, 6.387], [4.313, 8.902, 7.771], [8.168, 8.371, 5.359], [0.83, 1.552, 9.493], [1.456, 7.812, 12.051], [10.445, 8.043, 9.826], [4.19, 2.051, 7.91], [7.878, 3.098, 5.894], [2.331, 10.225, 20.436], [9.502, 0.95, 18.728], [0.592, 5.856, 21.147], [1.168, 8.49, 20.645], [0.71, 4.218, 24.777], [5.254, 3.356, 20.155], [4.212, 4.218, 24.777], [0.711, 9.467, 24.778], [9.463, 1.809, 22.768], [4.104, 0.595, 21.109], [9.77, 2.225, 16.516], [7.712, 9.466, 24.777], [8.414, 3.788, 17.071], [3.544, 4.213, 19.152], [5.236, 9.068, 18.543], [4.213, 9.467, 24.778], [2.574, 6.928, 20.556], [5.962, 9.784, 22.958], [5.96, 1.811, 22.768], [9.463, 9.784, 22.957], [5.749, 0.372, 19.027], [3.605, 8.599, 19.865], [8.017, 7.438, 18.373], [2.461, 8.316, 24.348], [4.208, 7.026, 24.715], [7.525, 7.044, 14.19], [9.463, 3.067, 24.35], [1.953, 0.952, 16.011], [4.212, 5.652, 23.247], [7.714, 4.217, 24.778], [7.714, 7.025, 24.718], [4.213, 1.777, 24.725], [9.647, 4.698, 19.977], [2.462, 4.536, 22.959], [1.583, 8.177, 17.492], [1.815, 0.482, 18.681], [9.463, 4.531, 22.955], [5.962, 3.066, 24.351], [9.463, 8.316, 24.349], [2.472, 3.182, 17.84], [0.712, 7.025, 24.722], [4.214, 0.405, 23.252], [2.456, 7.062, 22.764], [4.212, 5.691, 20.938], [0.713, 1.776, 24.724], [0.616, 0.469, 21.177], [6.195, 5.318, 19.928], [9.851, 7.723, 20.825], [2.464, 1.814, 22.77], [10.139, 4.164, 18.026], [9.409, 1.574, 20.669], [2.462, 3.068, 24.352], [8.288, 3.189, 20.229], [10.104, 9.948, 16.528], [0.729, 2.302, 18.082], [5.963, 4.534, 22.96], [5.963, 7.06, 22.766], [5.86, 1.519, 20.621], [4.031, 9.384, 17.022], [0.41, 2.953, 20.028], [7.933, 5.746, 21.02], [7.713, 0.402, 23.25], [0.712, 5.654, 23.248], [7.652, 0.672, 21.147], [4.944, 5.026, 18.215], [7.712, 1.775, 24.72], [0.714, 0.404, 23.251], [9.759, 6.613, 19.17], [7.714, 5.651, 23.248], [9.465, 7.059, 22.766], [5.962, 8.317, 24.348], [2.463, 9.788, 22.961], [4.795, 2.134, 15.099], [9.565, 1.065, 13.236], [1.685, 0.012, 12.403], [6.139, 7.256, 19.21], [2.494, 8.617, 9.815], [7.68, 5.181, 18.417], [5.917, 5.166, 11.707], [1.852, 9.746, 16.659], [7.236, 2.205, 17.167], [1.322, 5.759, 16.492], [5.647, 8.871, 14.884], [8.432, 0.456, 17.002], [10.1, 4.033, 10.936], [8.903, 7.085, 16.569], [3.152, 4.952, 12.345], [2.302, 5.75, 19.057], [7.73, 0.264, 15.283]]}, "run_times": ["melt and quench of 2 cells with the learned potential PET-MAD, 64 runs (161 atoms): 2,244 to 7,553 s each on 4 vCPUs (AMD EPYC, Intel Xeon).", "r²SCAN relaxation, 122 runs (161 atoms): 326 to 2,683 s each on 16 vCPUs (AMD EPYC, Intel Xeon).", "HSE06 single point, 2 runs (161 atoms): 611 to 837 s each on 16 vCPUs (AMD EPYC)."]}